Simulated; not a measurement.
{"series": "Guests put into the same voids of amorphous Ru₇₂B₂₈, in which only the guest changes", "guest": "Bi", "host": "amorphous Ru₇₂B₂₈", "what": "One extra Bi atom, put in turn into each cell's roomiest void and the roomiest that lies 4.5 Å or more from that, and the lowest way that was found out of the place in which it comes to rest. That can be the site of a host atom, which it has pushed away. These are single hops, often uphill or with neighbours moving too, and not a path across the film.", "method": "Plane-wave PAW DFT in our DFT code, in neutral cells at the host's own lattice, with a Gaussian smearing of 0.1 eV and no vibrational terms. r²SCAN relaxed the atoms to about 0.025 eV/Å, and ran climbing-image elastic bands to 0.06, at the one k-point (¼, ¼, ¼) and without the program's default test that a top has only one unstable direction. Its energies are single points with a search for lower electronic states, on a shifted 2×2×2 mesh, with a smooth cutoff centred on 510 eV, and are extrapolated to no smearing. PBEsol and RPBE have the same structures, scaled to the host's volume in that functional, with no relaxation or search of their own, so a very low barrier can come out negative. They start from r²SCAN's state, or for a foreign guest from V to Ni afresh, with a moment on it.", "search": "The learned potential PET-MAD-S 1.6 let the guest fall, up to six times, to any lower state that it found within 2 Å or behind a barrier under 0.3 eV. It then pulled it in up to 16 directions until it rested in a well 2 Å or more away, and relaxed up to six of those paths. r²SCAN ran up to four of the lowest. From r²SCAN's start, another learned potential then made bands to up to 32 points around the guest, and r²SCAN ran up to three of the lowest. Where r²SCAN met a lower start, both searches proposed again from there, for up to six rounds in all. r²SCAN's lowest band from the last start that moves the guest 1.8 Å or more is given, with any that ends in a well preferred.", "definitions": "The solution energy is the cell's with the guest, less the host's and that of an atom of the guest's element. Where the host relaxed to a lower state once the guest was taken out, that state is the reference (host_settled_by_eV). The barrier is the path's top over its start, and the top over the element is the sum of those two. Any settling of the glass along the path counts in its top and end. Where the guest's resting place includes the chief moves of a still lower state, which the same cell reached once a guest was taken out in another run, that one is the reference (host_settled_in_another_run_by_eV). An element's reference is its crystal, relaxed in each functional: rhombohedral Bi. A rate is (kT/h) exp(−barrier/kT), with that prefactor assumed, for a guest that is already at the start. It ignores the hop back, and so is no rate of diffusion. Neighbours lie within 0.45 Å of the sum of the two covalent radii. Charges and volumes are Bader's, and are null where the program warned of unstable basins at or beside the guest, and for Be, whose charges proved erratic. Moments are Hirshfeld's, and in a host that is otherwise no magnet a small one on the cell alone may be an artefact. atoms_near lists those within 3.6 Å of the guest, by their x, y and z from it in Å. band is at the one k-point, and gives each image's distance of the guest from its start in Å, and its energy in eV. Of the other bands, an unfinished one was usually stopped as too high, so its top is no saddle, and one to no well ends under 0.05 eV below its top. band's_warnings are the program's own codes. estimated_change_at_a_relaxed_volume_eV comes from the pressures and the bulk modulus, and isn't included in any value.", "lab_check": "This missed its check. In 16 scored cases in Pd–Cu–Si and Fe–Ni–B glasses, the main method's mean barrier was on average 58% from the measured activation energy of diffusion (as tabulated by Faupel et al., Rev. Mod. Phys., 2003), and too low in all, where our mark was 25%. So these single hops' barriers and rates shouldn't be taken for those of long-range diffusion. Changes between guests in one glass were off by a mean of 0.84 eV, or 95% of their measured size, and 29 of the 45 over 0.3 eV had the right sign. No solution energy was checked.", "known_errors": "Sites differ, so in nitrides and carbides a case's mean solution energy has a standard error of about 0.24 eV (34% of its typical size), and its mean barrier one of 0.23 eV (18%). In other hosts those are 0.16 eV (26%) and 0.18 eV (16%). A missed path leaves a barrier too high, and a missed site leaves a solution energy too high and usually its barrier too low. A settling of the glass that no run exposed counts as binding, and leaves a solution energy too low. The later rounds of the search lowered the first round's top by over 0.1 eV in 161 of 791 voids. In 5% of hops the motion across the top is chiefly the host's, so the barrier of the guest's own step may differ. In 15 cases, a search twice as hard from another seed moved 90 solution energies by a mean of 0.24 eV (31% of their mean size): 22 down and 14 up by over 0.1 eV, and at worst by 2.0. It moved 88 barriers by a mean of 0.29 eV (22% of their mean size): 22 down and 24 up by over 0.1 eV, and at worst by 2.5. It moved those 15 cases' mean barriers by a mean of 0.16 eV (12% of their mean size). Going from the one k-point to the mesh moved 1309 barriers of voids and vacancies by a mean of 0.05 eV (5% of their mean size), and a 3×3×3 mesh then moved 16 voids' barriers by a mean of 0.02 eV (1% of their mean size). VASP's r²SCAN, on the same structures, differed from 23 barriers by a mean of 0.005 eV (0.5% of their mean size). The test of a top's order left 13 voids' barriers unchanged, 12 of them in metallic glasses. Three more, in trial cells of nitrides, gave no comparison, as the repeat found a lower start. No larger cell was tried.", "the_host": {"cells": "3 periodic cells with no surface, chosen from four or five for a low energy and no strong Bragg peak, though so small a cell can be partly ordered or demixed. Learned potentials quenched them from the melt (NEP89, under 1 GPa, at about 10, 40 and 600 K/ps). The learned PET-MAD-S 1.6 annealed each briefly and kept whichever of 270 or more local disturbances, swaps of unlike atoms among them, lowered it, and r²SCAN relaxed it to about zero stress. Such a glass can still settle further, and a deposited film can be more porous, less pure or crystalline.", "atoms_in_a_cell": {"B": 30, "Ru": 78}, "in_r²SCAN_without_spin": {"density_g_cm3": 10.73, "one_cell's_rough_bulk_modulus_GPa": 310, "states_at_the_Fermi_level_per_eV_and_atom": 0.76, "mean_Bader_charges_e": {"B": -0.12, "Ru": 0.05}}}, "over_the_voids": {"solution_energy_eV": {"count": 6, "mean": {"r²SCAN": 2.54, "PBEsol": 2.4, "RPBE": 2.48}, "r²SCAN's_range": [1.65, 3.3], "r²SCAN's_standard_error": 0.24, "methods'_agreement_beyond_0.05_eV": {"on_each_member's_sign": {"agree": 6, "disagree": 0}, "on_each_pair's_order": {"agree": 14, "disagree": 0, "too_close_to_tell": 1}}}, "barrier_eV": {"count": 6, "mean": {"r²SCAN": 2.42, "PBEsol": 2.47, "RPBE": 2.27}, "r²SCAN's_range": [1.74, 3.83], "r²SCAN's_standard_error": 0.31, "methods'_agreement_beyond_0.05_eV": {"on_each_member's_sign": {"agree": 6, "disagree": 0}, "on_each_pair's_order": {"agree": 13, "disagree": 0, "too_close_to_tell": 2}}}, "top_over_the_element_eV": {"count": 6, "mean": {"r²SCAN": 4.95, "PBEsol": 4.87, "RPBE": 4.75}, "r²SCAN's_range": [4.09, 5.55], "r²SCAN's_standard_error": 0.26, "methods'_agreement_beyond_0.05_eV": {"on_each_member's_sign": {"agree": 6, "disagree": 0}, "on_each_pair's_order": {"agree": 12, "disagree": 1, "too_close_to_tell": 2}}}}, "voids": [{"cell": 1, "solution_energy_eV": {"r²SCAN": 2.33, "PBEsol": 2.23, "RPBE": 2.3}, "barrier_eV": {"r²SCAN": 2.41, "PBEsol": 2.41, "RPBE": 2.26}, "top_over_the_element_eV": {"r²SCAN": 4.74, "PBEsol": 4.64, "RPBE": 4.56}, "end_over_start_eV": {"r²SCAN": 1.82, "PBEsol": 1.93, "RPBE": 1.73}, "log10_of_the_hop's_rate_per_s": {"100 °C": {"r²SCAN": -19.7, "PBEsol": -19.7, "RPBE": -17.6, "spread": 2.1}, "400 °C": {"r²SCAN": -4.9, "PBEsol": -4.9, "RPBE": -3.8, "spread": 1.1}}, "in_r²SCAN": {"start's_distance_from_the_void_Å": 1.3, "at_the_start": {"neighbours": {"Ru": {"count": 12, "shortest_Å": 2.6, "mean_Å": 2.94}}, "charge_e": 0.38, "volume_Å³": 18.1, "moment_μB": 0.0, "atoms_near": "Ru 0.26 2.52 -0.59; Ru 0.34 0.05 -2.58; Ru -1.34 -1.84 1.29; Ru -1.36 1.20 1.89; Ru 2.40 -1.05 0.29; Ru 0.75 -0.52 2.71; Ru -1.86 -1.39 -1.86; Ru 0.84 -2.85 -1.00; Ru -3.23 0.11 -0.08; B 1.81 1.88 -1.91; Ru 2.88 1.58 0.05; Ru -1.94 1.55 -2.16; Ru 1.24 2.41 2.03; B 1.72 -1.68 -2.54; Ru 2.93 -0.02 -2.03"}, "host_atoms_displaced_over_1_Å_at_the_start": {"B": 2, "Ru": 2}, "rise_in_the_cell's_pressure_on_insertion_GPa": 5.7, "estimated_change_at_a_relaxed_volume_eV": {"solution_energy": -0.4, "barrier": -0.18}, "at_the_top": {"neighbours": {"Ru": {"count": 10, "shortest_Å": 2.58, "mean_Å": 2.84}}, "charge_e": 0.53, "volume_Å³": 17.3, "moment_μB": 0.0, "atoms_near": "Ru 1.89 -1.71 -0.38; Ru -1.51 -0.36 -2.07; Ru 1.78 1.59 1.07; Ru -1.78 1.20 1.49; Ru -2.02 -1.39 1.20; Ru 0.11 0.01 2.89; Ru -0.22 2.91 -0.07; B 2.88 0.38 -0.43; Ru -0.44 -2.88 -0.47; B 0.50 -0.43 -2.91; B 2.03 1.83 -1.23; Ru 0.30 1.75 -2.53; Ru 0.93 -2.69 1.83; Ru -3.44 0.33 -0.27; Ru -2.22 2.14 -1.74; B -1.93 -2.39 -1.80"}, "moving_most_across_the_top": "B, 4.5 Å from the guest", "at_the_end": {"neighbours": {"Ru": {"count": 11, "shortest_Å": 2.58, "mean_Å": 2.88}}, "charge_e": 0.57, "volume_Å³": 17.3, "moment_μB": 0.0}, "jump_Å": 2.66, "neighbours_left_behind": 6, "other_atoms_that_moved_over_1_Å": ["B 2.1", "Ru 2.0", "Ru 1.2", "B 1.2", "Ru 1.2", "Ru 1.1"], "band": [[0.0, 0.0], [0.2, 0.3], [0.5, 0.78], [0.6, 0.67], [0.8, 1.09], [1.4, 1.82], [1.7, 2.02], [2.1, 2.13], [2.3, 2.34], [2.5, 2.02], [2.7, 1.86]], "moved_with_spin": false, "rise_in_the_cell's_pressure_from_start_to_top_GPa": 1.14}}, {"cell": 1, "solution_energy_eV": {"r²SCAN": 3.01, "PBEsol": 2.95, "RPBE": 2.92}, "barrier_eV": {"r²SCAN": 2.55, "PBEsol": 2.45, "RPBE": 2.36}, "top_over_the_element_eV": {"r²SCAN": 5.55, "PBEsol": 5.4, "RPBE": 5.28}, "end_over_start_eV": {"r²SCAN": 2.29, "PBEsol": 2.23, "RPBE": 2.14}, "log10_of_the_hop's_rate_per_s": {"100 °C": {"r²SCAN": -21.5, "PBEsol": -20.2, "RPBE": -19.0, "spread": 2.5}, "400 °C": {"r²SCAN": -5.9, "PBEsol": -5.2, "RPBE": -4.5, "spread": 1.4}}, "in_r²SCAN": {"start's_distance_from_the_void_Å": 0.8, "at_the_start": {"neighbours": {"Ru": {"count": 13, "shortest_Å": 2.61, "mean_Å": 2.95}}, "charge_e": 0.53, "volume_Å³": 17.3, "moment_μB": 0.0, "atoms_near": "Ru 0.64 -2.52 0.23; Ru 2.30 1.04 0.92; Ru -0.36 0.85 2.52; Ru -2.07 1.49 -0.84; Ru 0.98 -1.12 -2.32; Ru 0.14 2.82 0.33; B -0.78 -2.19 -1.65; Ru -2.32 -1.70 0.03; Ru 0.28 1.77 -2.27; Ru 1.44 -1.14 2.43; B 2.01 2.25 -0.74; Ru -1.92 -0.57 -2.47; B -2.33 -0.05 2.31; Ru -1.16 -1.90 2.48; Ru 3.02 -1.46 0.22; Ru 2.81 0.58 -1.77; B 1.21 2.33 2.34"}, "host_atoms_displaced_over_1_Å_at_the_start": {"B": 2, "Ru": 2}, "rise_in_the_cell's_pressure_on_insertion_GPa": 6.01, "estimated_change_at_a_relaxed_volume_eV": {"solution_energy": -0.45, "barrier": -0.12}, "at_the_top": {"neighbours": {"B": {"count": 2, "shortest_Å": 2.57, "mean_Å": 2.65}, "Ru": {"count": 10, "shortest_Å": 2.54, "mean_Å": 2.81}}, "charge_e": 0.49, "volume_Å³": 16.9, "moment_μB": 0.0, "atoms_near": "Ru 2.33 0.87 -0.54; Ru -1.93 -1.50 0.77; B -2.44 0.57 -0.57; Ru 1.88 -1.47 1.04; Ru -1.18 1.30 -2.07; B 0.97 1.42 -2.12; Ru -0.96 -1.94 -1.82; Ru -1.98 1.33 1.53; Ru 0.87 1.86 2.04; Ru -0.19 -0.77 2.86; Ru -0.27 2.97 -0.05; Ru 1.91 -1.79 -1.70; Ru -0.20 -3.42 0.45"}, "moving_most_across_the_top": "the guest", "at_the_end": {"neighbours": {"B": {"count": 2, "shortest_Å": 2.61, "mean_Å": 2.66}, "Ru": {"count": 8, "shortest_Å": 2.59, "mean_Å": 2.77}}, "charge_e": 0.56, "volume_Å³": 17.3, "moment_μB": 0.0}, "jump_Å": 2.48, "neighbours_left_behind": 9, "other_atoms_that_moved_over_1_Å": ["B 2.9", "Ru 2.0", "B 1.8", "Ru 1.2", "Ru 1.2", "Ru 1.1", "Ru 1.1", "Ru 1.0"], "band": [[0.0, 0.0], [0.1, 0.3], [0.2, 0.59], [0.5, 1.17], [0.4, 0.7], [0.8, 0.61], [0.5, 0.66], [0.7, 0.91], [1.4, 2.0], [1.8, 2.35], [2.5, 2.07]], "other_bands'_tops_eV": ["3.06 (unfinished)", "3.08 (unfinished)"], "moved_with_spin": false, "rise_in_the_cell's_pressure_from_start_to_top_GPa": 0.74}}, {"cell": 2, "took_the_site_of_a_host_atom": "Ru", "solution_energy_eV": {"r²SCAN": 3.3, "PBEsol": 3.29, "RPBE": 3.18}, "barrier_eV": {"r²SCAN": 2.19, "PBEsol": 2.17, "RPBE": 2.05}, "top_over_the_element_eV": {"r²SCAN": 5.49, "PBEsol": 5.46, "RPBE": 5.23}, "end_over_start_eV": {"r²SCAN": 0.75, "PBEsol": 0.94, "RPBE": 0.78}, "log10_of_the_hop's_rate_per_s": {"100 °C": {"r²SCAN": -16.7, "PBEsol": -16.4, "RPBE": -14.7, "spread": 2.0}, "400 °C": {"r²SCAN": -3.2, "PBEsol": -3.1, "RPBE": -2.2, "spread": 1.0}}, "in_r²SCAN": {"start's_distance_from_the_void_Å": 1.4, "at_the_start": {"neighbours": {"Ru": {"count": 10, "shortest_Å": 2.67, "mean_Å": 2.9}}, "charge_e": 0.55, "volume_Å³": 18.1, "moment_μB": 0.0, "atoms_near": "Ru 0.96 -2.49 -0.15; Ru -2.15 1.36 -1.04; Ru -1.34 1.47 1.90; B 0.57 -1.95 1.97; Ru 0.48 0.60 -2.75; Ru 1.49 2.01 1.39; Ru -2.32 -1.06 1.30; Ru 2.29 -0.73 1.59; B 2.40 0.40 -1.60; Ru -0.51 -1.70 -2.41; B -0.34 2.32 -1.92; Ru -2.58 -1.24 -1.09; B 2.94 1.05 0.00; Ru 1.87 2.43 -1.36; Ru -0.48 3.37 -0.13; Ru 0.39 -0.33 3.49; Ru 1.99 -1.53 -2.52"}, "host_atoms_displaced_over_1_Å_at_the_start": {"B": 3, "Ru": 3}, "rise_in_the_cell's_pressure_on_insertion_GPa": 7.33, "estimated_change_at_a_relaxed_volume_eV": {"solution_energy": -0.67, "barrier": -0.08}, "at_the_top": {"neighbours": {"Ru": {"count": 10, "shortest_Å": 2.62, "mean_Å": 2.97}}, "charge_e": 0.58, "volume_Å³": 18.5, "moment_μB": 0.0, "atoms_near": "Ru 1.42 -2.19 0.14; Ru -1.21 2.09 -1.09; Ru -2.36 0.58 1.09; Ru -0.70 -1.63 2.01; B 1.00 -0.87 -2.44; Ru 0.78 2.51 0.92; B 2.28 0.18 -1.62; Ru 0.09 0.44 3.04; B 0.75 2.86 -1.20; B 2.65 1.42 1.10; Ru 0.92 1.32 -2.84; Ru 2.37 -0.44 2.23; Ru -0.77 -2.89 -1.52; B -0.34 -3.30 0.54; Ru -2.81 -1.84 0.29; Ru -2.86 -0.04 -1.92; B -1.32 1.18 -3.00"}, "moving_most_across_the_top": "Ru, 3.1 Å from the guest", "at_the_end": {"neighbours": {"B": {"count": 1, "shortest_Å": 2.74, "mean_Å": 2.74}, "Ru": {"count": 9, "shortest_Å": 2.69, "mean_Å": 2.89}}, "charge_e": 0.59, "volume_Å³": 18.3, "moment_μB": 0.0}, "jump_Å": 2.58, "neighbours_left_behind": 6, "other_atoms_that_moved_over_1_Å": ["Ru 3.5", "B 1.6", "B 1.5", "Ru 1.5", "B 1.5", "B 1.5", "Ru 1.4", "Ru 1.3", "Ru 1.2", "Ru 1.0", "B 1.0"], "band": [[0.0, 0.0], [0.3, 0.18], [0.4, 0.55], [0.6, 1.06], [0.8, 1.45], [1.0, 1.81], [1.6, 1.83], [1.9, 2.13], [2.3, 2.05], [2.4, 1.37], [2.6, 0.65]], "other_bands'_tops_eV": ["2.40", "2.91", "2.92 (unfinished)"], "moved_with_spin": false, "rise_in_the_cell's_pressure_from_start_to_top_GPa": 0.44}}, {"cell": 2, "took_the_site_of_a_host_atom": "Ru", "solution_energy_eV": {"r²SCAN": 2.31, "PBEsol": 2.15, "RPBE": 2.24}, "barrier_eV": {"r²SCAN": 1.78, "PBEsol": 1.92, "RPBE": 1.72}, "top_over_the_element_eV": {"r²SCAN": 4.09, "PBEsol": 4.07, "RPBE": 3.95}, "end_over_start_eV": {"r²SCAN": 1.48, "PBEsol": 1.68, "RPBE": 1.43}, "log10_of_the_hop's_rate_per_s": {"100 °C": {"r²SCAN": -11.1, "PBEsol": -13.0, "RPBE": -10.3, "spread": 2.7}, "400 °C": {"r²SCAN": -0.2, "PBEsol": -1.2, "RPBE": 0.3, "spread": 1.5}}, "in_r²SCAN": {"start's_distance_from_the_void_Å": 2.3, "at_the_start": {"neighbours": {"Ru": {"count": 10, "shortest_Å": 2.62, "mean_Å": 2.91}}, "charge_e": 0.52, "volume_Å³": 18.5, "moment_μB": 0.0, "atoms_near": "Ru 0.09 -1.86 -1.84; Ru 1.03 1.28 2.04; Ru -1.97 1.87 0.40; B 0.40 1.56 -2.31; Ru -2.26 -1.34 1.12; Ru -1.67 0.67 -2.30; Ru 2.85 -0.01 0.80; Ru 0.01 -1.80 2.36; Ru 2.33 0.65 -1.78; Ru -1.46 0.58 2.77; Ru 0.50 3.14 0.52; B 2.18 -2.01 1.32; B -1.12 -3.08 -0.43; Ru 0.81 -3.30 0.37; Ru 2.72 -2.06 -0.96; Ru -2.67 -1.97 -1.35"}, "host_atoms_displaced_over_1_Å_at_the_start": {"B": 6, "Ru": 3}, "rise_in_the_cell's_pressure_on_insertion_GPa": 5.89, "estimated_change_at_a_relaxed_volume_eV": {"solution_energy": -0.43, "barrier": -0.19}, "at_the_top": {"neighbours": {"Ru": {"count": 9, "shortest_Å": 2.66, "mean_Å": 2.8}}, "charge_e": 0.49, "volume_Å³": 17.9, "moment_μB": 0.0, "atoms_near": "Ru 2.05 -1.42 0.92; Ru -2.31 -1.09 -0.75; Ru -0.22 -1.24 2.37; Ru -0.95 2.53 -0.05; Ru 2.08 1.72 0.31; Ru 0.58 1.65 -2.10; Ru -0.31 -0.81 -2.70; Ru -2.13 0.81 2.03; B -2.24 -1.39 1.58; B 1.78 -0.04 -2.56; B 0.57 -3.10 -0.09; Ru -2.05 1.14 -2.13; Ru 1.88 0.46 2.83; Ru 1.69 -2.47 -1.69; Ru -0.24 2.48 2.46; Ru -1.18 -3.19 0.94"}, "moving_most_across_the_top": "Ru, 2.7 Å from the guest", "at_the_end": {"neighbours": {"Ru": {"count": 10, "shortest_Å": 2.56, "mean_Å": 2.88}}, "charge_e": 0.41, "volume_Å³": 18.5, "moment_μB": 0.0}, "jump_Å": 2.59, "neighbours_left_behind": 6, "other_atoms_that_moved_over_1_Å": ["Ru 2.9", "Ru 2.4", "Ru 2.4", "B 1.6", "B 1.2", "Ru 1.0"], "band": [[0.0, 0.0], [0.4, 0.85], [1.0, 1.62], [1.3, 1.11], [1.6, 1.24], [2.0], [1.9, 1.5], [2.0, 1.45], [2.0, 1.26], [2.3, 1.8], [2.6, 1.74]], "band's_warnings": ["neb_end_point"], "other_bands'_tops_eV": ["4.10 (unfinished)"], "moved_with_spin": false, "rise_in_the_cell's_pressure_from_start_to_top_GPa": 1.15}}, {"cell": 3, "doubts": ["Some of these results are doubtful; see the notes after them."], "solution_energy_eV": {"r²SCAN": 2.64, "PBEsol": 2.46, "RPBE": 2.61}, "barrier_eV": {"r²SCAN": 1.74, "PBEsol": 1.86, "RPBE": 1.6}, "top_over_the_element_eV": {"r²SCAN": 4.37, "PBEsol": 4.33, "RPBE": 4.22}, "end_over_start_eV": {"r²SCAN": 1.78, "PBEsol": 1.86, "RPBE": 1.61}, "log10_of_the_hop's_rate_per_s": {"100 °C": {"r²SCAN": -10.6, "PBEsol": -12.3, "RPBE": -8.7, "spread": 3.6}, "400 °C": {"r²SCAN": 0.1, "PBEsol": -0.8, "RPBE": 1.2, "spread": 2.0}}, "in_r²SCAN": {"start's_distance_from_the_void_Å": 0.8, "at_the_start": {"neighbours": {"B": {"count": 1, "shortest_Å": 2.65, "mean_Å": 2.65}, "Ru": {"count": 12, "shortest_Å": 2.58, "mean_Å": 2.99}}, "charge_e": 0.59, "volume_Å³": 17.9, "moment_μB": 0.0, "atoms_near": "Ru 1.51 -1.17 1.74; Ru -0.12 1.28 -2.25; B -2.24 1.00 1.01; Ru 0.05 1.11 2.48; Ru -0.21 -1.71 -2.24; Ru 0.41 2.88 0.15; B -1.78 -2.22 -0.81; Ru -0.14 -3.01 0.24; B 1.37 -0.16 -2.77; Ru -0.94 -1.72 2.44; Ru -2.89 -0.92 0.95; Ru 2.48 1.43 -1.42; Ru -2.63 -0.39 -1.78; Ru 2.54 1.49 1.34; Ru -2.46 2.04 -0.97; Ru 3.33 -0.63 0.02"}, "host_atoms_displaced_over_1_Å_at_the_start": {"B": 7, "Ru": 6}, "rise_in_the_cell's_pressure_on_insertion_GPa": 6.03, "estimated_change_at_a_relaxed_volume_eV": {"solution_energy": -0.5, "barrier": -0.1}, "at_the_top": {"neighbours": {"B": {"count": 2, "shortest_Å": 2.39, "mean_Å": 2.55}, "Ru": {"count": 10, "shortest_Å": 2.55, "mean_Å": 2.78}}, "charge_e": 0.5, "volume_Å³": 16.4, "moment_μB": 0.0, "atoms_near": "B -1.47 1.26 1.41; Ru 0.95 -2.16 -0.97; Ru 2.06 -0.85 1.28; Ru -2.39 0.89 -0.55; Ru -0.21 2.64 -0.16; B -0.56 -1.20 -2.36; Ru -0.50 1.05 -2.48; Ru -0.61 -1.10 2.50; Ru 0.55 1.45 2.39; Ru -1.94 -2.02 -0.63; Ru 2.61 -0.26 -1.38; Ru 2.57 1.78 0.37; Ru 1.69 2.07 -2.09; Ru 0.67 -3.20 1.44; B -0.60 -3.53 -0.30"}, "moving_most_across_the_top": "the guest", "at_the_end": {"neighbours": {"B": {"count": 2, "shortest_Å": 2.43, "mean_Å": 2.55}, "Ru": {"count": 11, "shortest_Å": 2.54, "mean_Å": 2.78}}, "charge_e": 0.55, "volume_Å³": 15.6, "moment_μB": 0.0}, "jump_Å": 2.49, "neighbours_left_behind": 8, "other_atoms_that_moved_over_1_Å": ["B 2.9", "Ru 1.7", "B 1.6", "B 1.3", "B 1.3", "B 1.2", "Ru 1.1", "Ru 1.1", "Ru 1.0"], "band": [[0.0, 0.0], [0.4, 0.77], [0.6, 1.31], [1.1, 1.43], [1.1, 1.3], [1.2, 1.04], [1.3, 1.11], [1.4, 1.28], [1.6, 1.52], [2.2, 1.79], [2.5, 1.74]], "other_bands'_tops_eV": ["2.00 (unfinished)", "2.35 (unfinished)", "4.54 (unfinished)"], "moved_with_spin": false, "rise_in_the_cell's_pressure_from_start_to_top_GPa": 0.63}, "notes_on_the_results": {"doubts": ["The end lies under 0.05 eV below the top, on the band or in the single points, so the guest may fall straight back."]}}, {"cell": 3, "solution_energy_eV": {"r²SCAN": 1.65, "PBEsol": 1.31, "RPBE": 1.61}, "barrier_eV": {"r²SCAN": 3.83, "PBEsol": 4.01, "RPBE": 3.64}, "top_over_the_element_eV": {"r²SCAN": 5.48, "PBEsol": 5.31, "RPBE": 5.25}, "end_over_start_eV": {"r²SCAN": 3.04, "PBEsol": 3.19, "RPBE": 2.88}, "log10_of_the_hop's_rate_per_s": {"100 °C": {"r²SCAN": -38.8, "PBEsol": -41.2, "RPBE": -36.3, "spread": 4.9}, "400 °C": {"r²SCAN": -15.5, "PBEsol": -16.9, "RPBE": -14.1, "spread": 2.8}}, "host_settled_in_another_run_by_eV": {"r²SCAN": 0.17}, "in_r²SCAN": {"start's_distance_from_the_void_Å": 1.4, "at_the_start": {"neighbours": {"Ru": {"count": 11, "shortest_Å": 2.66, "mean_Å": 2.94}}, "charge_e": 0.4, "volume_Å³": 19.2, "moment_μB": 0.0, "atoms_near": "Ru 0.57 -0.58 2.53; Ru -2.19 0.97 -1.33; Ru 1.35 -2.33 0.52; Ru -0.67 -1.46 -2.25; Ru -0.27 2.75 -0.73; Ru 1.14 1.28 -2.31; Ru -0.82 2.05 1.87; Ru -2.72 0.07 1.23; Ru 2.36 -1.08 -1.86; Ru -2.49 -2.14 -0.18; B 0.88 3.00 1.03; Ru 3.03 -0.43 1.27; B 0.92 -2.83 -1.76; Ru 2.50 2.40 -0.26; Ru 2.01 1.69 2.32; Ru -0.96 -2.92 1.87"}, "host_atoms_displaced_over_1_Å_at_the_start": {"B": 6, "Ru": 7}, "rise_in_the_cell's_pressure_on_insertion_GPa": 4.82, "estimated_change_at_a_relaxed_volume_eV": {"solution_energy": -0.39, "barrier": -0.26}, "at_the_top": {"neighbours": {"B": {"count": 1, "shortest_Å": 2.74, "mean_Å": 2.74}, "Ru": {"count": 10, "shortest_Å": 2.46, "mean_Å": 2.8}}, "charge_e": 0.47, "volume_Å³": 17.7, "moment_μB": 0.0, "atoms_near": "Ru -1.40 -2.02 -0.16; Ru 1.42 2.12 -0.31; Ru 0.51 1.23 2.25; Ru -0.23 0.95 -2.51; B -0.42 2.59 0.79; Ru 1.05 -2.31 1.09; Ru 1.16 -1.44 -2.10; Ru -0.97 -1.18 2.42; Ru 2.93 0.03 -0.46; Ru -1.70 2.32 -0.88; B 1.97 0.80 -2.14; Ru -2.23 1.70 1.68"}, "moving_most_across_the_top": "the guest", "at_the_end": {"neighbours": {"Ru": {"count": 11, "shortest_Å": 2.62, "mean_Å": 2.91}}, "charge_e": 0.45, "volume_Å³": 18.5, "moment_μB": 0.0}, "jump_Å": 2.77, "neighbours_left_behind": 7, "other_atoms_that_moved_over_1_Å": ["B 2.9", "Ru 2.3", "Ru 1.8", "Ru 1.1", "Ru 1.0", "B 1.0"], "band": [[0.0, 0.0], [0.4, 0.35], [0.6, 1.12], [0.8, 2.13], [1.1, 3.55], [1.5, 3.86], [1.9, 3.61], [2.3, 2.93], [2.2, 2.29], [2.4, 3.05], [2.8, 3.05]], "band's_warnings": ["neb_end_point"], "other_bands'_tops_eV": ["4.02 (unfinished)", "4.17 (unfinished)", "5.09 (unfinished)"], "moved_with_spin": false, "rise_in_the_cell's_pressure_from_start_to_top_GPa": 1.62}}], "run_times": ["a search for paths on the learned potential PET-MAD-S 1.6 (109 atoms): 5,785 s on 16 vCPUs (AMD EPYC).", "r²SCAN relaxations and elastic bands in our DFT code, for a guest in a void, 13 runs (109 atoms): 34 to 140 s each on one H100.", "searches for saddles and their ends with a learned potential, and not DFT, 6 runs (109 atoms): 12 to 148 s each on one shared H100.", "searches for lower electronic states, and single points in r²SCAN, PBEsol and RPBE, in our DFT code, 7 runs (108 to 109 atoms): 31 to 106 s each on one H100.", "a search for paths on the learned potential PET-MAD-S 1.6, 3 runs (109 atoms): 2,041 to 3,814 s each on 4 vCPUs (AMD EPYC).", "r²SCAN relaxation of an element's crystal in our DFT code (2 atoms): 18 s on 8 vCPUs (AMD EPYC).", "PBEsol relaxation of an element's crystal in our DFT code (2 atoms): 12 s on 8 vCPUs (AMD EPYC).", "RPBE relaxation of an element's crystal in our DFT code (2 atoms): 13 s on 8 vCPUs (AMD EPYC).", "searches for lower electronic states, and single points in r²SCAN, PBEsol and RPBE, in our DFT code, 2 runs (108 atoms): 33 to 41 s each on one H200."]}